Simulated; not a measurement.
{"formula": "Y3Zn3Al", "space_group": "C2/m", "property": "Bader charges", "method": {"name": "r²SCAN, with Bader's analysis of the density", "program": "our DFT code", "known_error": "In our tests on over 100 crystals, our DFT code's and VASP's mean charges of an element differed by 0.01 e in the median, and by about 0.3 e at most, in perchlorates, where our DFT code's match a calculation with all the electrons."}, "notes": ["Sites are numbered by element in the order of the structure's list, and are given only where an element's atoms differ by 0.05 e or more.", "A Bader charge is not an oxidation state: in a salt it's usually smaller, and in an alloy it also counts how the atoms share the space.", "Our own script averages the atoms' charges, and gives any maximum of the density on a bond between two like atoms of a non-metal or metalloid to those atoms.", "Electrons between the atoms, as in an electride, count as an atom's unless the density has a maximum there."], "values": {"mean_charges_e": {"Y": 1.51, "Zn": -1.51, "Al": -0.02}, "charges_of_unlike_sites_e": {"Y1": 1.55, "Y2": 1.49, "Y3": 1.51, "Zn1": -1.39, "Zn2": -1.52, "Zn3": -1.61}, "mean_basin_volumes_Å3": {"Y": 18.4, "Zn": 27.3, "Al": 19.1}}, "structure": {"cell": {"a": 10.649, "b": 4.318, "c": 14.414, "beta": 109.42}, "sites": [["Y", "4i", 0.0355, 0, 0.3844], ["Y", "4i", 0.1068, 0, 0.9206], ["Y", "4i", 0.2506, 0, 0.2264], ["Zn", "4i", 0.371, 0, 0.4588], ["Zn", "4i", 0.3934, 0, 0.9248], ["Zn", "4i", 0.4578, 0, 0.7656], ["Al", "4i", 0.2526, 0, 0.6037]], "relaxed_in": "r²SCAN", "starting_structure": "a calculated one from the Alexandria database"}, "ground_state": {"method": "r²SCAN", "program": "our DFT code", "energy_above_hull_meV_per_atom": 37, "magnetic_order": "none"}, "run_times": {"this_property": ["Our DFT code, r²SCAN single point with Bader charges (14 atoms, 288 k-points): 19 s on 16 vCPUs (AMD EPYC)."]}}